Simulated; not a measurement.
{"formula": "Hf3N4", "space_group": "C2/m", "property": "surface energy and band edges", "of": {"face": "(2 0 1)", "termination": "N, with Hf at 0.56 Å beneath it as cut"}, "method": {"name": "r²SCAN on a slab, with HSE06 for the band edges that are marked so", "program": "dft", "known_error": "In our tests on ten faces, ionisation energies were on average 0.4 eV off in HSE06 and 0.8 in r²SCAN, and up to 1.1 and 1.7 too low (MgO), and seven faces' affinities 0.3 and 0.4 eV off on average, and up to 0.9 and 1.2; the surface energy is untested."}, "notes": ["The cut breaks 14.4 Hf–N (2.16 to 2.33 Å) bonds per nm², for the two new faces together.", "The slab is bare and stoichiometric. A learned potential (PET-OMat) chose its cut and starting positions, from which r²SCAN relaxed it, with its middle held. A reconstruction may have been missed.", "The values leave out spin–orbit coupling.", "The remaining notes are on the crystal's structure and ground state.", "The gap in r²SCAN is typically 20 to 30% too narrow, by our tests."], "values": {"surface_energy_J_per_m2": 1.22, "ionisation_energy_eV": 5.64, "electron_affinity_eV": 4.34, "ionisation_energy_hse06_eV": 6.07, "electron_affinity_hse06_eV": 4.19, "gap_at_face_eV": 1.3, "tensile_surface_stress_averaged_over_directions_N_per_m": 2.0, "outer_atoms_move_out_from_slab_middle_A": {"N": -0.06}}, "structure": {"cell": {"a": 10.579, "b": 3.201, "c": 5.631, "beta": 105.48}, "sites": [["Hf", "2a", 0, 0, 0], ["Hf", "4i", 0.2272, 0, 0.7262], ["N", "4i", 0.1547, 0, 0.3401], ["N", "4i", 0.3799, 0, 0.1098]], "relaxed_in": "r²SCAN", "starting_structure": "a calculated one from the Open Quantum Materials Database", "slab": {"atoms": 42, "thickness_A": 19.8, "surface_cell": {"a": 3.2, "b": 8.84, "gamma": 100.4}}}, "ground_state": {"method": "r²SCAN", "program": "dft", "energy_above_hull_meV_per_atom": 0, "magnetic_order": "none"}, "run_times": {"this_property": ["The learned potential PET-OMat, first guess at the structure, which DFT may not use (7 atoms): 9 s on 4 vCPUs (AMD EPYC).", "The learned potential PET-OMat, screening and relaxations of candidate slabs, 3 runs (at most 128 atoms): from 31 s (1 face) to 2.4 min (13 faces) on 16 vCPUs (AMD EPYC), summing to 3.6 min.", "r²SCAN relaxation in a fixed cell, 6 runs (cell with vacuum): from 13 s (21 atoms, 15 k-points, 6 steps) to 28 s (42 atoms, 10 k-points, 5 steps) on 16 vCPUs (AMD EPYC), summing to 2.0 min.", "r²SCAN single point, 7 runs: from 8 s (7 atoms, 168 k-points) to 40 s (28 atoms, 21 k-points, cell with vacuum) on 4 vCPUs (AMD EPYC), summing to 2.2 min.", "r²SCAN single point, 5 runs (cell with vacuum): from 13 s (42 atoms, 6 k-points) to 35 s (56 atoms, 16 k-points) on 16 vCPUs (AMD EPYC), summing to 1.9 min.", "r²SCAN single point with band energies, 3 runs (cell with vacuum): from 31 s (28 atoms, 28 k-points, bands at 53 k-points) to 83 s (56 atoms, 16 k-points, bands at 29 k-points) on 16 vCPUs (AMD EPYC), summing to 2.6 min.", "r²SCAN single point with band energies, 2 runs (7 atoms, bands at 1 k-point): 6 s (80 k-points) and 8 s (196 k-points) on 4 vCPUs (AMD EPYC).", "HSE06 single point with band energies (7 atoms, 196 k-points, bands at 4 k-points): 19 s on 16 vCPUs (AMD EPYC).", "HSE06 single point, 3 runs (cell with vacuum): from 47 s (21 atoms, 16 k-points) to 83 s (42 atoms, 6 k-points) on 16 vCPUs (AMD EPYC), summing to 3.1 min.", "Together these used 3.8 vCPU-hours.", "These runs were for 3 cuts of its faces together."]}}